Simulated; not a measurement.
{"formula": "ZrTa3N6", "space_group": "P2_1/m", "property": "band gap", "method": {"name": "HSE06, without phonons or spin–orbit coupling, but for the values that name the coupling", "program": "dft", "known_error": "In our tests HSE06 closed several narrow gaps, of up to 0.3 eV, and an optical one of 0.75 eV. A zero can also be false where the real crystal has a lower symmetry."}, "notes": ["The calculation keeps the crystal's symmetry, so it could miss a gap that needs orbitals or charges to order, or atoms to pair."], "values": {"band_gap_eV": 0.0, "band_gap_with_spin_orbit_eV": 0.0}, "structure": {"cell": {"a": 8.552, "b": 3.085, "c": 8.729, "beta": 107.87}, "sites": [["Zr", "2e", 0.051, 0.25, 0.1922], ["Ta", "2e", 0.1673, 0.25, 0.5821], ["Ta", "2e", 0.4344, 0.25, 0.326], ["Ta", "2e", 0.6846, 0.25, 0.0153], ["N", "2e", 0.1278, 0.25, 0.9645], ["N", "2e", 0.3978, 0.25, 0.5623], ["N", "2e", 0.4747, 0.25, 0.1096], ["N", "2e", 0.73, 0.25, 0.7666], ["N", "2e", 0.7993, 0.25, 0.2554], ["N", "2e", 0.9206, 0.25, 0.5903]], "relaxed_in": "r²SCAN", "starting_structure": "a calculated one from the Alexandria database"}, "ground_state": {"method": "r²SCAN", "program": "dft", "energy_above_hull_meV_per_atom": 27, "band_gap_eV": 0.0, "band_gap_with_spin_orbit_eV": 0.0, "magnetic_order": "none"}, "notes_on_the_results": {"notes": ["When HSE06 is made self-consistent with spin–orbit coupling, there is still no gap."]}, "run_times": {"this_property": ["HSE06 single point with band energies (20 atoms, 72 k-points, bands at 7 k-points): 4.3 min on 16 vCPUs (Intel Xeon).", "HSE06 single point (20 atoms, 72 k-points): 55 s on 16 vCPUs (AMD EPYC 9R45).", "r²SCAN+SOC single point with band energies (20 atoms, 120 k-points, with a search for the band edges over many further k-points): 34 s on 16 vCPUs (AMD EPYC).", "HSE06+SOC single point with band energies (20 atoms, 72 k-points, bands at 2 k-points): 15 min on 32 vCPUs (AMD EPYC).", "Together these used 9.5 vCPU-hours."]}}